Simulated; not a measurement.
{"formula": "Ca5Au4Bi", "space_group": "P4/mmm", "property": "Mössbauer parameters", "of": {"nucleus": "197Au"}, "method": {"name": "r²SCAN", "program": "dft", "known_error": "Those of linear gold(I) were 11 to 38% too small, and those of square-planar gold(III) up to 1.9 mm/s off, most of all where the measured one is near zero."}, "notes": ["Spin–orbit coupling is left out, which can move the gradients at and beside Au and Bi. In our tests it moved some heavy elements' by next to nothing, and Bi's in Bi₂Se₃ by over half.", "The line was fitted to shifts from −1.47 to +2.45 mm/s, so one outside that range may be further off."], "caution": "Some of these results are doubtful; see the notes after them.", "structure": {"cell": {"a": 3.664, "c": 18.492}, "sites": [["Ca", "1a", 0, 0, 0], ["Ca", "2g", 0, 0, 0.1915], ["Ca", "2g", 0, 0, 0.3819], ["Au", "2h", 0.5, 0.5, 0.0946], ["Au", "2h", 0.5, 0.5, 0.2861], ["Bi", "1d", 0.5, 0.5, 0.5]], "relaxed_in": "r²SCAN", "starting_structure": "a calculated one from the Alexandria database"}, "values": {"sites": {"Au1": {"isomer_shift_mm_per_s": null, "quadrupole_splitting_mm_per_s": 0.49, "Vzz_1e21_V_per_m2": 4.59, "asymmetry": 0, "Vzz_axis": "along c (towards a neighbouring Au)"}, "Au2": {"isomer_shift_mm_per_s": null, "quadrupole_splitting_mm_per_s": 1.39, "Vzz_1e21_V_per_m2": 13.1, "asymmetry": 0, "Vzz_axis": "along c"}}}, "ground_state": {"method": "r²SCAN", "program": "dft", "energy_above_hull_meV_per_atom": 81, "magnetic_order": "none"}, "notes_on_the_results": {"notes": ["The parameters are for atoms at rest. Velocities are for the γ ray of 77.3 keV. The splitting has the sign of eQVzz, for the ground level's tabulated quadrupole moment Q of +547 mb (Stone, IAEA, INDC(NDS)-0833, 2021). A site's number counts its element's sites in the structure's order.", "At Au1 the isomer shift comes out as +6.41 mm/s.", "At Au1, a coarser mesh of k-points changes the quadrupole splitting by 0.08 mm/s.", "At Au2 the isomer shift comes out as +6.58 mm/s.", "By Löwdin's projections in the DFT code, Au1's d orbitals hold 9.71 electrons, and dxy + dx²−y² − (dxz + dyz)/2 − dz² is 0.00, with z along the axis of Vzz; Au2's d orbitals hold 9.71 electrons, and dxy + dx²−y² − (dxz + dyz)/2 − dz² is −0.01, with z along the axis of Vzz. These counts move charge from anions to cations, so they compare only between sites with like neighbours, and to about 0.03 electron. A positive imbalance makes Vzz more positive, but uneven p orbitals, which aren't counted, often outweigh it.", "The isomer shift is against a source in Pt, from the density at the nucleus by a straight line that is fitted to the measured shifts of 12 sites. It misses those by nearly a fifth of their range, so the shift isn't given as a value."]}, "run_times": {"this_property": ["r²SCAN single point with electric field gradients (10 atoms, 1,536 k-points): 2.0 min on 4 vCPUs (Intel Xeon).", "r²SCAN single point with electric field gradients on a coarser k-mesh as a check (10 atoms, 864 k-points): 77 s on 4 vCPUs (Intel Xeon).", "r²SCAN single point (10 atoms, 392 k-points): 36 s on 4 vCPUs (AMD EPYC).", "Together these used 15 vCPU-minutes."]}}